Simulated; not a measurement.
{"formula": "MgCO3", "space_group": "R-3c", "property": "the elastic constants, and the bulk, shear and Young's moduli", "method": {"name": "small strains, starting from the crystal as relaxed in revPBE+D3", "program": "our DFT code", "run_in": "revPBE+D3", "as_run": ["Our DFT code strained the relaxed crystal, in revPBE+D3."], "by_quantity": ["bulk modulus: revPBE+D3, Hill's mean"], "in_general": "The cell is strained slightly along each independent direction, its atoms are relaxed, and the elastic constants are read from the stresses, in the ground state's own method and magnetic order. The moduli are Hill's means for a dense polycrystal at 0 K. They say how a perfect crystal gives at first, and nothing of when it yields or breaks. Our DFT code, VASP or ABINIT gives the forces and stresses, and our own scripts fit the constants to them. Outside our DFT code they also relax the atoms, and they correct VASP's stress for its cutoff."}, "notes": ["Our DFT code strained the relaxed crystal, in revPBE+D3."], "structure": {"cell": {"a": 4.673, "c": 15.041}, "sites": [["Mg", "6b", 0, 0, 0], ["C", "6a", 0, 0, 0.25], ["O", "18e", 0.2769, 0, 0.25]], "relaxed_in": "revPBE+D3", "starting_structure": "a measured one from the Crystallography Open Database"}, "values": {"bulk_modulus_in_GPa": 103, "shear_modulus_in_GPa": 66, "Young's_modulus_in_GPa": 164}, "notes_on_the_results": {"notes": ["Elastic constants in GPa (atoms relaxed under strains of about 1%, x along a and y in the plane of a and b): C₁₁ = 242, C₁₂ = 63.2, C₁₃ = 51.8, C₃₃ = 145, C₄₄ = 55.0, C₁₄ = 19.2.", "A polycrystal, by Hill's mean: bulk modulus 103 GPa, shear modulus 66.5 GPa, Young's modulus 164 GPa, Poisson's ratio 0.24."]}, "run_times": {"this_calculation": ["Our DFT code, revPBE+D3 relaxation in a fixed cell for the elastic constants, 4 runs (10 atoms, 200 k-points): from 35 s (4 steps) to 46 s (6 steps) on 4 vCPUs (Intel Xeon), summing to 2.7 min."]}}